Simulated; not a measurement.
{"formula": "C7H8S3", "space_group": "P2_12_12_1", "property": "effective masses", "method": {"name": "r²SCAN+rVV10 without spin–orbit coupling or phonons, as the bare bands' conductivity masses, averaged over each edge's carriers at 300 K", "program": "The DFT code and BoltzTraP2 26.3.1"}, "notes": ["A carrier's mass is the harmonic mean over directions.", "The distance to the next band is the least at one k-point, among the states within 0.1 eV of the edge.", "Coordinates of k are in the reciprocal axes of the conventional cell.", "The remaining notes are on the crystal's structure and ground state.", "In a crystal of molecules, the gap in r²SCAN+rVV10 was typically 35 to 45% narrower than by G₀W₀ in our tests."], "structure": {"cell": {"a": 7.995, "b": 8.131, "c": 12.256}, "sites": [["C", "4a", 0.0267, 0.1947, 0.2573], ["C", "4a", 0.0996, 0.4988, 0.8165], ["C", "4a", 0.1462, 0.0886, 0.0736], ["C", "4a", 0.1571, 0.2099, 0.1677], ["C", "4a", 0.1958, 0.5281, 0.4511], ["C", "4a", 0.2113, 0.5998, 0.992], ["C", "4a", 0.2386, 0.4132, 0.8494], ["H", "4a", 0.0199, 0.0702, 0.2906], ["H", "4a", 0.0291, 0.4837, 0.7419], ["H", "4a", 0.0607, 0.2765, 0.3246], ["H", "4a", 0.1455, 0.9613, 0.1022], ["H", "4a", 0.156, 0.3353, 0.1355], ["H", "4a", 0.2202, 0.8079, 0.706], ["H", "4a", 0.232, 0.6661, 0.0673], ["H", "4a", 0.2437, 0.8966, 0.5215], ["S", "4a", 0.0264, 0.6148, 0.5214], ["S", "4a", 0.0457, 0.6466, 0.9093], ["S", "4a", 0.1854, 0.7585, 0.2789]], "relaxed_in": "r²SCAN+rVV10", "starting_structure": "a measured one from the Crystallography Open Database"}, "values": {"electron_mass_mₑ": 8.1, "electron_masses_by_direction_mₑ": {"along b": 6.2, "along a": 6.3, "along c": 19}, "electron_density_of_states_mass_mₑ": 7.5, "effective_density_of_conduction_states_at_300_K_per_cm3": 5.1e+20, "conduction_bottom_at": "Γ", "distance_to_the_next_conduction_band_eV": 0.0, "hole_mass_mₑ": 7.0, "hole_masses_by_direction_mₑ": {"along a": 4.8, "along c": 7.0, "along b": 12}, "hole_density_of_states_mass_mₑ": 11, "effective_density_of_valence_states_at_300_K_per_cm3": 8.9e+20, "valence_top_at": "near k = (0.26, 0, 0)", "distance_to_the_next_valence_band_eV": 0.0}, "ground_state": {"method": "r²SCAN+rVV10", "program": "dft", "energy_above_hull_meV_per_atom": 146, "magnetic_order": "none"}, "notes_on_the_results": {"on_the_method": {"known_error": "We have no test on crystals of molecules or on bands as narrow as its electrons' and holes', whose masses depend strongly on the functional, and whose real carriers often hop as small polarons."}}, "run_times": {"this_property": ["r²SCAN+rVV10 single point with band energies, 7 runs (72 atoms, 18 k-points): from 14 s (bands at 2 k-points) to 3.3 min (bands at 320 k-points) on 16 vCPUs, summing to 11 min.", "BoltzTraP2, band interpolation and Boltzmann transport (72 atoms, 12 bands, 253 irreducible k-points): 9 s on 4 vCPUs (AMD EPYC).", "Together these used 2.9 vCPU-hours."]}}